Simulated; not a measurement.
{"formula": "CaV2O6", "space_group": "C2/m", "property": "lattice thermal conductivity", "of": {"temperature_K": 300}, "method": {"name": "the phonons' Boltzmann equation with three-phonon, four-phonon and isotope scattering, and wave-like tunnelling between branches, on forces from r²SCAN", "program": "The DFT code, phono3py 4.13 and FourPhonon 1.3, with our own scripts for the force constants", "known_error": "In our test of r²SCAN near 300 K on 44 crystals that are bonded in three dimensions, it lay typically 13% above single crystals' measured values and 50% above polycrystals', and one in ten was off by a factor of 2."}, "notes": ["The crystal is taken as perfectly ordered, and any mixing of its elements on one kind of site, as in a solid solution, would usually lower the conductivity, and greatly if their masses differ widely.", "The conductivity is a mean over directions, for the perfect lattice as it is at 0 K, whether or not that survives to this temperature.", "The force constants were fitted to the forces in 158 randomly displaced supercells, with Born charges found by perturbation theory with r²SCAN.", "The strongest bonds set the cubic forces' share, which says little of a loosely held atom.", "The carriers' medians are weighted by the heat that each mode carries, and that of the free path needn't be the product of the other two. These medians follow whichever modes still carry the heat, so more scattering can raise them.", "The carriers' speed along a direction is only its part that way, and the figures that name no direction are of the mean.", "Branches are counted from the lowest at each wavevector.", "The phonons' mesh has 1,050 wavevectors, and a listed mode's share of the heat is that of all its equivalent wavevectors together. The modes nearest Γ also stand for the longer waves that the mesh misses, so their shares, and those of the lowest frequencies, depend on the mesh.", "Tunnelling between branches is in the conductivity, and is left out of the shares of the heat and of the medians.", "The grains' walls are taken to scatter every phonon. The values by axis within one grain have the bulk crystal's tunnelling.", "An element's sites are numbered in the order in which the structure lists them.", "Wavevectors q are in the reciprocal axes of the conventional cell.", "The remaining notes are on the crystal's structure and ground state.", "A crystal with this formula and space group has been made, but this one began from another, predicted structure, and needn't have the same arrangement of atoms.", "In our tests on thirteen oxides of pentavalent V, the gap in r²SCAN was from 13% narrower than the measured one to 30% wider, and more often wider."], "values": {"conductivity_W_per_m_K": 4.1, "conductivity_by_axis_W_per_m_K": {"a": 2.5, "b": 6.6, "c": 3.3}, "principal_conductivities_W_per_m_K": [2.4, 3.3, 6.6], "isotopically_pure_conductivity_W_per_m_K": 4.1, "conductivity_in_100_nm_grains_W_per_m_K": 3.5, "conductivity_by_axis_within_one_100_nm_grain_W_per_m_K": {"a": 2.0, "b": 5.8, "c": 2.8}, "frequency_below_which_heat_is_carried_in_100_nm_grains_cm-1": {"50%": 138, "90%": 561}, "percent_of_heat_by_the_lowest_three_branches_in_100_nm_grains": 47, "lattice_thermal_diffusivity_mm2_per_s": 1.7, "isochoric_heat_capacity_MJ_per_m3_K": 2.46, "heat_carriers": {"median_free_path_nm": 4.0, "median_speed_km_per_s": 3.2, "median_lifetime_ps": 1.4, "percent_of_heat_capacity_that_carries_half_the_heat": 5.0}, "heat_carriers_along_the_best_direction": {"median_speed_km_per_s": 2.9, "median_lifetime_ps": 1.2, "percent_of_heat_capacity_that_carries_half_the_heat": 3.7}, "heat_carriers_along_the_worst_direction": {"median_speed_km_per_s": 2.0, "median_lifetime_ps": 2.2, "percent_of_heat_capacity_that_carries_half_the_heat": 0.8}, "frequency_below_which_heat_is_carried_cm-1": {"50%": 112, "90%": 515}, "percent_of_heat_by_frequency_cm-1": {"0 to 100": 47, "100 to 200": 24, "200 to 300": 10, "300 to 400": 5, "400 to 500": 3, "500 to 600": 4, "600 to 700": 3, "over 700": 4}, "percent_of_heat_by_branch": {"1": 16, "2": 27, "3": 12, "4": 4, "5": 6, "6": 4, "7 to 27": 31}, "modes_that_carry_the_most_heat": [{"branch": 1, "at": "q = (0, 1/15, 0)", "equivalent_wavevectors": 2, "frequency_cm-1": 21, "speed_km_per_s": 3.5, "lifetime_ps": 77, "percent_of_heat": 3.1}, {"branch": 2, "at": "q = (1/5, 0, 0)", "equivalent_wavevectors": 2, "frequency_cm-1": 33, "speed_km_per_s": 4.3, "lifetime_ps": 34, "percent_of_heat": 2.5}, {"branch": 2, "at": "q = (0, 0, 1/7)", "equivalent_wavevectors": 2, "frequency_cm-1": 30, "speed_km_per_s": 4.2, "lifetime_ps": 36, "percent_of_heat": 2.5}, {"branch": 2, "at": "q = (0, 1/15, 0)", "equivalent_wavevectors": 2, "frequency_cm-1": 28, "speed_km_per_s": 4.5, "lifetime_ps": 35, "percent_of_heat": 2.3}, {"branch": 2, "at": "q = (1/5, 0, −1/7)", "equivalent_wavevectors": 2, "frequency_cm-1": 27, "speed_km_per_s": 3.2, "lifetime_ps": 45, "percent_of_heat": 1.9}, {"branch": 3, "at": "q = (0, 0, 1/7)", "equivalent_wavevectors": 2, "frequency_cm-1": 41, "speed_km_per_s": 6.0, "lifetime_ps": 6.3, "percent_of_heat": 0.9}, {"branch": 1, "at": "q = (1/5, 1/15, −1/7)", "equivalent_wavevectors": 4, "frequency_cm-1": 36, "speed_km_per_s": 3.5, "lifetime_ps": 10, "percent_of_heat": 0.8}, {"branch": 3, "at": "q = (1/5, 0, −1/7)", "equivalent_wavevectors": 2, "frequency_cm-1": 53, "speed_km_per_s": 6.0, "lifetime_ps": 5.4, "percent_of_heat": 0.8}], "heat_capacity_weighted_anharmonic_linewidth_percent_of_frequency": 3.7, "cubic_forces_at_classical_thermal_displacements_percent_of_harmonic": 15, "four_phonon_percent_of_heat_carrying_phonons_scattering": 13, "tunnelling_percent_of_conductivity": 14}, "structure": {"cell": {"a": 9.358, "b": 3.579, "c": 7.126, "beta": 111.8}, "sites": [["Ca", "2a", 0, 0, 0], ["V", "4i", 0.1883, 0, 0.6384], ["O", "4i", 0.0308, 0, 0.6928], ["O", "4i", 0.3026, 0, 0.4349], ["O", "4i", 0.3318, 0, 0.8645]], "relaxed_in": "r²SCAN", "starting_structure": "a calculated one from the Alexandria database"}, "ground_state": {"method": "r²SCAN", "program": "dft", "energy_above_hull_meV_per_atom": 7, "magnetic_order": "none"}, "notes_on_the_results": {"notes": ["The direction of the lowest principal value lies 8° from the normal to b and c.", "The conductivity would be 17% higher without four-phonon scattering, and 2% lower in the relaxation-time approximation.", "Our own correction for the longest sound waves, which phono3py's mesh samples poorly, gives 8% of the conductivity.", "Tunnelling isn't calculated again for the mean values without four-phonon scattering, with one isotope of each element and in grains, but is held at 0.56 W/(m K).", "By the fitted force constants, the lowest optical mode at Γ is 136 cm⁻¹, with 69% of its kinetic energy on O (33% on O3 and 30% on O1) and 26% on Ca; and the lowest mode of the waves that double the cell, at q = (0, 0, 1/2), is 45 cm⁻¹, with 42% of its kinetic energy on V, 36% on O (17% on O3 and 15% on O1) and 22% on Ca.", "A separate calculation of its harmonic spectrum, by frozen waves, found no imaginary mode at its own wavevectors.", "The remaining notes are on the crystal's structure and ground state.", "The crystal lies 7 meV per atom above another structure of this formula, one from the Materials Project in space group C2/m too but 14% larger in volume."]}, "run_times": {"this_property": ["Drawing of randomly displaced supercells: 2 s on 4 vCPUs (Intel Xeon).", "r²SCAN single point, 160 runs: from 9 s (27 atoms, 2×2×2 k-mesh) to 25 s (45 atoms, 8 k-points) on 4 vCPUs (AMD EPYC), summing to 44 min.", "r²SCAN single point, 2 runs (45 atoms, 12 k-points): 10 s each on 16 vCPUs (AMD EPYC).", "r²SCAN DFPT permittivity and Born charges with their ground state (9 atoms, 100 k-points, further k-points of its own for the field's response): 8 s on 16 vCPUs (AMD EPYC).", "phono3py and FourPhonon, phonon Boltzmann transport with three-phonon scattering and randomly sampled four-phonon processes, after a fit of force constants to given forces (9 atoms, 1,050 three-phonon q-points): 4.9 min on 16 vCPUs (Intel Xeon).", "Together these used 4.4 vCPU-hours."]}}